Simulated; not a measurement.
{"formula": "ScRh3Si7", "space_group": "R-3c", "property": "pair of antisites", "of": {"defect": "Rh and Si on each other's sites", "charge": 0}, "method": {"name": "r²SCAN supercell, relaxed in a fixed cell", "program": "dft", "known_error": "It wasn't checked against measurement; in our tests larger cells changed it by up to 0.52 eV, and may change it by more where the two atoms aren't neighbours or leave their sites."}, "notes": ["Two nearby atoms of unlike elements, from among Rh, Sc and Si, were exchanged in a supercell of 88 atoms that repeats every 10.9 Å, and all atoms were relaxed in the fixed cell.", "An element's sites are numbered in the order in which the structure lists them."], "values": {"energy_to_exchange_two_nearby_atoms_eV": 2.25}, "structure": {"cell": {"a": 7.528, "c": 19.627}, "sites": [["Sc", "6b", 0, 0, 0], ["Rh", "18e", 0.3227, 0, 0.25], ["Si", "6a", 0, 0, 0.25], ["Si", "36f", 0.0115, 0.2016, 0.1366]], "relaxed_in": "r²SCAN", "starting_structure": "a measured one from the Crystallography Open Database"}, "ground_state": {"method": "r²SCAN", "program": "dft", "energy_above_hull_meV_per_atom": 2, "magnetic_order": "none"}, "notes_on_the_results": {"notes": ["The cheapest pair is Rh–Si2 (2.42 Å), whose exchange takes 2.25 eV.", "The mean distance to the atoms that were nearest to each site goes from 2.44 to 2.55 Å with Si on Rh's site (6 Si and 1 Rh, which end at 2.30 to 2.91 Å) and from 2.55 to 2.55 Å with Rh on Si2's site (5 Si and 2 Rh, which end at 2.30 to 2.91 Å). Those atoms are each site's nearest before the swap, and needn't be so afterwards. The distances that shorten by 0.4 Å or more, to under 3.6 Å, are 1 Rh–Si from 3.32 to 2.44 Å, 1 Rh–Si from 3.66 to 2.71 Å, 1 Rh–Si from 3.66 to 2.94 Å, 3 Si–Si from 3.36 to 2.75 Å and 1 Si–Si from 4.01 to 3.59 Å. In all, 2 Si move by 0.7 to 0.9 Å.", "A learned potential (PET-OMat) gave DFT its first guesses, and found no other low minimum by pushing the atoms around this pair, leaving aside any in which it goes back. Also relaxed: Rh–Si2 (2.48 Å), 0.34 eV higher; Sc–Si2 (3.16 Å) from a pushed guess, 0.60 eV higher; Sc–Si2 (3.16 Å) from its first guess, 0.64 eV higher; Sc–Si2 (3.06 Å), 1.16 eV higher. That comparison is only on the relaxation's coarser k-points. Further pairs were relaxed only with that potential, which puts Rh–Si1 (2.43 Å), Sc–Si1 (4.64 Å), Sc–Si1 (4.91 Å) and Rh–Sc (3.03 Å) higher, though it can misrank them."]}, "run_times": {"this_property": ["The learned potential PET-OMat, relaxations of a supercell with an antisite pair (88 atoms, 8 defect positions): 74 s on 16 vCPUs (Intel Xeon).", "r²SCAN relaxation in a fixed cell, 6 runs (88 atoms, 3×3×3 k-mesh): from 2.0 min to 5.9 min (both of those: 5 steps) on 16 vCPUs (Intel Xeon), summing to 19 min.", "r²SCAN single point, 12 runs: from 11 s (22 atoms, 448 k-points) to 5.8 min (88 atoms, 3×3×3 k-mesh, spin-polarised) on 16 vCPUs, summing to 37 min.", "r²SCAN single point (22 atoms, 108 k-points): 14 s on 4 vCPUs (Intel Xeon).", "Together these used 15 vCPU-hours.", "Its runs, timed or not, include those on the perfect crystal."]}}